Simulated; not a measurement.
{"formula": "As2P", "space_group": "C2/m", "property": "Seebeck coefficient against doping and temperature", "of": {"carriers": "electrons"}, "method": {"name": "Boltzmann equation at a constant relaxation time, on HSE06's bands with spin–orbit coupling, as our own script fitted them to its levels and r²SCAN's", "program": "The DFT code and BoltzTraP2 26.3.1", "known_error": "In our only tests with gaps over 1 eV in r²SCAN, on three oxides and TiCoSb, whose gaps reach 2.2 eV, it fell short of all 14 measured coefficients, typically by a third."}, "notes": ["BoltzTraP2 interpolated the bands from 587 k-points that symmetry leaves distinct, and misses further points near the edges by about 1 meV.", "Each mass is that of one parabolic band with as many electrons and the same conductivity or Seebeck coefficient.", "The values without an axis are for grains of all orientations side by side. In so low a symmetry the axes are the conductivity's principal ones, which are found anew at each doping and temperature.", "While one sign of carrier conducts, the coefficient depends on how the relaxation time changes with energy, and not on its length. The second set of values has scattering in proportion to the density of states, which in doped crystals missed measurements by more, nearly always falling short, and sometimes had the wrong sign.", "The highest power factor is sought among the dopings of 10¹⁷ to 10²¹ per cm³ that give the coefficient the carriers' own sign, and leave the Fermi level within 0.5 eV of the gap.", "Doping only moves the Fermi level in the static crystal's bands, which is crude at 10²¹ per cm³. Phonon drag and polarons are left out, and whether the crystal can be so doped or so heated isn't calculated.", "The remaining notes are on the crystal's structure and ground state.", "The gap in r²SCAN+rVV10 is typically 20 to 30% too narrow, by our tests."], "caution": "The crystal's structure or ground state is in some doubt; see the notes after the results.", "values": {"net_doping_per_cm3": [1e+18, 1e+19, 1e+20, 1e+21], "seebeck_coefficient_microvolt_per_K": {"300 K": [-453, -275, -133, -39], "600 K": [-593, -397, -216, -79], "900 K": [-661, -464, -272, -115]}, "seebeck_coefficient_with_scattering_by_density_of_states_microvolt_per_K": {"300 K": [-295, -122, -61, -5], "600 K": [-454, -263, -118, -24], "900 K": [-543, -348, -172, -48]}, "seebeck_coefficient_by_axis_microvolt_per_K": {"best conducting": {"300 K": [-445, -268, -130, -38], "600 K": [-587, -392, -211, -79], "900 K": [-657, -460, -270, -117]}, "second": {"300 K": [-444, -268, -132, -41], "600 K": [-593, -397, -217, -82], "900 K": [-664, -466, -276, -118]}, "third": {"300 K": [-491, -304, -141, -39], "600 K": [-606, -409, -222, -76], "900 K": [-664, -467, -273, -106]}}, "conductivity_over_relaxation_time_1e18_per_ohm_m_s": {"300 K": [0.098, 0.94, 8.2, 63], "600 K": [0.081, 0.8, 7.6, 60], "900 K": [0.071, 0.71, 6.8, 56]}, "conductivity_over_relaxation_time_by_axis_1e18_per_ohm_m_s": {"best conducting": {"300 K": [0.14, 1.3, 11, 77], "600 K": [0.11, 1.1, 10, 74], "900 K": [0.092, 0.92, 8.8, 71]}, "second": {"300 K": [0.1, 0.98, 8.3, 67], "600 K": [0.083, 0.82, 7.8, 63], "900 K": [0.073, 0.73, 7.1, 59]}, "third": {"300 K": [0.052, 0.53, 5.4, 44], "600 K": [0.052, 0.52, 5.1, 41], "900 K": [0.047, 0.47, 4.6, 38]}}, "undoped_seebeck_coefficient_microvolt_per_K": {"900 K": -242}, "undoped_seebeck_coefficient_with_scattering_by_density_of_states_microvolt_per_K": {"900 K": -398}, "undoped_seebeck_coefficient_by_axis_microvolt_per_K": {"best conducting": {"900 K": 93}, "second": {"900 K": -541}, "third": {"900 K": -522}}, "undoped_conductivity_over_relaxation_time_1e18_per_ohm_m_s": {"900 K": 0.0013}, "undoped_conductivity_over_relaxation_time_by_axis_1e18_per_ohm_m_s": {"best conducting": {"900 K": 0.0018}, "second": {"900 K": 0.0014}, "third": {"900 K": 0.00073}}, "undoped_carriers_of_each_sign_per_cm3": {"900 K": 1.2e+16}, "fermi_level_above_the_conduction_band_bottom_eV": {"300 K": [-0.05, 0.02, 0.1, 0.31], "600 K": [-0.19, -0.07, 0.06, 0.29], "900 K": [-0.36, -0.18, 0.01, 0.27]}, "conductivity_mass_in_electron_masses": {"300 K": [0.29, 0.3, 0.34, 0.45], "600 K": [0.35, 0.35, 0.37, 0.47], "900 K": [0.4, 0.4, 0.41, 0.5]}, "seebeck_mass_in_electron_masses": {"300 K": [0.73, 0.83, 1.1, 1.3], "600 K": [1.1, 1.1, 1.2, 1.4], "900 K": [1.2, 1.2, 1.3, 1.4]}, "highest_power_factor_over_relaxation_time_1e10_W_per_m_K2_s": {"300 K": 15, "600 K": 43, "900 K": 75}, "doping_at_that_power_factor_per_cm3": {"300 K": 2e+20, "600 K": 3e+20, "900 K": 7e+20}, "seebeck_coefficient_at_that_power_factor_microvolt_per_K": {"300 K": -105, "600 K": -133, "900 K": -139}, "gap_of_these_bands_eV": 1.47}, "structure": {"cell": {"a": 13.554, "b": 3.495, "c": 7.327, "beta": 117.38}, "sites": [["As", "4i", 0.0669, 0, 0.4279], ["As", "4i", 0.3224, 0, 0.0627], ["P", "4i", 0.3149, 0, 0.3777]], "relaxed_in": "r²SCAN+rVV10", "starting_structure": "a calculated one from the Alexandria database"}, "ground_state": {"method": "r²SCAN+rVV10", "program": "dft", "energy_above_hull_meV_per_atom": 68, "magnetic_order": "none"}, "notes_on_the_results": {"notes": ["The bands are r²SCAN's, corrected by a fit to HSE06's own levels at 58 k-points. Near the edges the fit misses a point that is left out of it by about 3 meV, on average.", "The bands have a gap of 1.47 eV, against a gap of 1.15 eV in r²SCAN with spin–orbit coupling.", "Within 0.3 eV of their bottom, the conduction bands have minima at the zone-boundary point k = (1, 0, −0.5) (one valley), at a point near k = (0.53, 0.41, −0.49) (4 valleys, 0.05 eV higher) and at the zone-boundary point k = (0, 0, 0.5) (one valley, 0.12 eV higher). Here k is in the reciprocal axes of the conventional cell. Valleys with a barrier of under 15 meV between them count as one.", "The undoped values hang on the gap, and the coefficient above all on the assumption that electrons and holes have the same relaxation time. At 900 K they hold only for a perfect crystal, since a real one's defects can outnumber so few carriers. At 300 and 600 K the gap is too wide for the sums to give them.", "The remaining notes are on the crystal's structure and ground state.", "Another structure of this formula, one from Alexandria in space group Cm, lies 26 meV per atom below the crystal."]}, "run_times": {"this_property": ["r²SCAN single point, 2 runs (6 atoms): 5 s (64 k-points) and 9 s (240 k-points) on 4 vCPUs (AMD EPYC).", "r²SCAN single point with band energies, 4 runs (6 atoms, 64 k-points): from 6 s (bands at 11 k-points) to 10 s (bands at 113 k-points) on 4 vCPUs (AMD EPYC), summing to 30 s.", "r²SCAN+SOC single point with band energies, 5 runs (6 atoms, 64 k-points): from 14 s (bands at 69 k-points) to 28 s (bands at 147 k-points) on 16 vCPUs (Intel Xeon), summing to 1.7 min.", "r²SCAN+SOC single point with band energies (6 atoms, 64 k-points, bands at 13 k-points): 25 s on 4 vCPUs (Intel Xeon).", "Gaussian-process model of a hybrid's correction to the bands, 3 runs: 1 to 2 s each on 4 vCPUs (AMD EPYC), summing to 5 s.", "HSE06+SOC single point with band energies, 2 runs (6 atoms, 36 k-points, light settings): 90 s (bands at 20 k-points) and 95 s (bands at 25 k-points) on 16 vCPUs (Intel Xeon).", "BoltzTraP2, band interpolation and Boltzmann transport (6 atoms, 7 bands, 587 irreducible k-points): 9 s on 4 vCPUs (AMD EPYC).", "BoltzTraP2, band interpolation and search for valleys (6 atoms, 7 bands, 587 irreducible k-points): 7 s on 4 vCPUs (AMD EPYC).", "Together these used 82 vCPU-minutes."]}}